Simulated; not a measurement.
{"formula": "Tl3Sm2BiSe6", "space_group": "C2/m", "property": "band gap", "method": {"name": "HSE06, without phonons or spin–orbit coupling", "program": "Our DFT code (and our DFT code for the ground state's spin–orbit coupling)", "known_error": "We have no test on a narrow gap among heavy atoms with 4f electrons in the core, and in our tests on 56 compounds of Tl, Pb or Bi, HSE06 without spin–orbit coupling missed the measured gap by 0.5 eV on average, and was usually too wide."}, "notes": ["Real 4f levels can lie within the gap, and absorb light below it.", "Coordinates of k are in the reciprocal axes of the conventional cell.", "The remaining notes are on the crystal's structure and ground state.", "Sm is calculated as trivalent, with its 4f electrons held in the core, so their moment and levels are left out. Its PAW file is pslibrary's, regenerated with an added f projector that was set by agreement with VASP.", "Sm's empty 4f level may really lie below the conduction band, and narrow the gap."], "caution": "Some of these results are doubtful; see the notes after them.", "values": {"band_gap_eV": 1.19, "gap_type": "indirect", "valence_top_at": "zone-boundary point k = (0, 0, 0.5)", "conduction_bottom_at": "zone-boundary point k = (0, 1, 0)", "least_direct_gap_eV": 2.09, "least_direct_gap_at": "zone-boundary point k = (0, 0, 0.5)", "band_gap_with_spin_orbit_eV": null}, "structure": {"cell": {"a": 7.326, "b": 12.693, "c": 8.019, "beta": 107.75}, "sites": [["Tl", "2a", 0, 0, 0], ["Tl", "4g", 0, 0.3327, 0], ["Sm", "4h", 0, 0.1666, 0.5], ["Bi", "2d", 0, 0.5, 0.5], ["Se", "4i", 0.2351, 0, 0.7134], ["Se", "8j", 0.2388, 0.332, 0.7123]], "relaxed_in": "r²SCAN+rVV10", "starting_structure": "a calculated one from the Alexandria database"}, "ground_state": {"method": "r²SCAN+rVV10", "program": "Our DFT code, and our DFT code for spin–orbit coupling", "energy_above_hull_meV_per_atom": 3, "band_gap_eV": 0.96, "band_gap_with_spin_orbit_eV": 0.53, "magnetic_order_without_4f_moments": "none"}, "notes_on_the_results": {"notes": ["The gap with spin–orbit coupling isn't calculated in HSE06, since the build that ran it can't add the coupling with 4f electrons in the core. The change that the coupling makes in the ground state's gap can't stand in for HSE06's, since that gap is closed or may be inverted.", "Spin–orbit coupling, which is left out, may narrow this gap, or close or invert one so narrow.", "The remaining notes are on the crystal's structure and ground state.", "The earlier builds can't add it with PAW files that hold 4f electrons in the core. The two runs' gaps are 0.53 eV with the coupling and 0.96 eV without it, and the gap that is given adds that change to the ground state's own."]}, "run_times": {"this_property": ["Our DFT code, HSE06 single point with band energies (12 atoms, 45 k-points, bands at 5 k-points): 4.4 min on 16 vCPUs (Intel Xeon)."]}}